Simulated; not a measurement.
{"formula": "BaYAgSe3", "space_group": "Cmcm", "property": "electronic permittivity and Born charges", "method": {"name": "HSE06 perturbation theory, with the ions held, on the structure from r²SCAN+rVV10", "program": "dft", "known_error": "In our tests of HSE06 on 19 crystals without moments, the electronic permittivity was typically 2% from the measured one, and at worst 35% too low."}, "notes": ["The indices and the reflectance, at normal incidence, hold well below the gap and above the vibrations, and the polarisability is by Clausius and Mossotti's relation. A single permittivity is a mean over directions, and the single index and the reflectance follow from the mean electronic permittivity. The principal indices are listed lowest first, and the birefringence is their spread.", "Tensors have x along a and y in the plane of a and b, and a Born tensor is that of the atom at its site's listed position, with a row for each direction of the field. An element's sites are numbered in the structure's order.", "The structure's stability wasn't tested in HSE06.", "The remaining notes are on the crystal's structure and ground state.", "r²SCAN+rVV10 puts Cu's and Ag's filled d levels too high, so such a compound's gap is typically 0.6 to 1.1 eV too narrow, and can close."], "values": {"electronic_permittivity": 6.33, "refractive_index": 2.52, "principal_refractive_indices": [2.437, 2.55, 2.558], "birefringence": 0.121, "reflectance_below_the_gap": 0.186, "electronic_polarisability_Å3_per_formula_unit": 24.4, "electronic_permittivity_tensor": [[6.54, 0, 0], [0, 5.94, 0], [0, 0, 6.5]], "born_charges_e": [{"site": "Ag", "mean": 0.59, "tensor": [[0.63, 0, 0], [0, 0.54, 0], [0, 0, 0.62]]}, {"site": "Ba", "mean": 2.94, "tensor": [[2.62, 0, 0], [0, 3.51, 0], [0, 0, 2.71]]}, {"site": "Y", "mean": 3.69, "tensor": [[4.36, 0, 0], [0, 2.54, -0.06], [0, -0.05, 4.17]]}, {"site": "Se1", "mean": -2.39, "tensor": [[-2.13, 0, 0], [0, -2.07, 0], [0, 0, -2.98]]}, {"site": "Se2", "mean": -2.42, "tensor": [[-2.74, 0, 0], [0, -2.25, 0.19], [0, 0.28, -2.26]]}]}, "structure": {"cell": {"a": 4.252, "b": 14.1, "c": 10.679}, "sites": [["Ag", "4c", 0, 0.4683, 0.25], ["Ba", "4c", 0, 0.7504, 0.25], ["Y", "4a", 0, 0, 0], ["Se", "4c", 0, 0.0787, 0.25], ["Se", "8f", 0, 0.3629, 0.0494]], "relaxed_in": "r²SCAN+rVV10", "starting_structure": "a measured one from the Crystallography Open Database"}, "ground_state": {"method": "r²SCAN+rVV10", "program": "dft", "energy_above_hull_meV_per_atom": 0, "magnetic_order": "none"}, "notes_on_the_results": {"notes": ["The field's k-mesh was a little too coarse. So the response is corrected by two thirds of the change that r²SCAN shows from that mesh to a converged one, since HSE06's electronic permittivity changed by about that share in our tests. Uncorrected, its mean is 6.19."]}, "run_times": {"this_property": ["HSE06 single point (12 atoms, 16 k-points): 81 s on 16 vCPUs (Intel Xeon).", "HSE06 DFPT permittivity and Born charges with their ground state (12 atoms, 16 k-points): 14 min on 16 vCPUs (Intel Xeon).", "r²SCAN DFPT permittivity and Born charges with their ground state (12 atoms, 16 k-points): 2.2 min on 4 vCPUs (AMD EPYC).", "r²SCAN DFPT permittivity and Born charges with their ground state (12 atoms, 81 k-points, 768-point k-mesh for the field's response in a reduced basis): 7.2 min on 16 vCPUs (AMD EPYC).", "Together these used 6.1 vCPU-hours."]}}